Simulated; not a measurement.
{"formula": "SrLaCuTe2Se", "space_group": "Cmcm", "property": "spin–orbit splittings at the band edges", "method": {"name": "r²SCAN with spin–orbit coupling", "program": "dft", "known_error": "In our tests on 11 semiconductors with no atom heavier than tellurium, r²SCAN's split-off energies were typically 5% under the measured ones (in Carrier and Wei, arXiv:cond-mat/0403409), while its gaps are usually too narrow, and its spin splittings have had only one test against measurement (Sakano et al., arXiv:1205.3005)."}, "notes": ["The bands, and so the gap, were made self-consistent with spin–orbit coupling, with no atom moved.", "The crystal has an inversion, which with time reversal keeps every level twofold, so no band's spins are split.", "Coordinates of k are in the reciprocal axes of the conventional cell.", "The remaining notes are on the crystal's structure and ground state.", "r²SCAN+rVV10 puts Cu's and Ag's filled d levels too high, so such a compound's gap is typically 0.6 to 1.1 eV too narrow, and can close.", "With spin–orbit coupling a gap in r²SCAN+rVV10 is usually too narrow, so it needn't be nearer the real one than the gap without."], "caution": "Some of these results are doubtful; see the notes after them.", "values": {"r²SCAN_gap_without_the_coupling_eV": 1.08, "r²SCAN_gap_with_the_coupling_eV": 0.95, "valence_top_at": "Γ", "conduction_bottom_at": "zone-boundary point k = (0, 1, 0)", "valence_spin_splitting_meV": 0, "valence_spin_splitting_coefficient_α_eV_Å": 0, "conduction_spin_splitting_meV": 0, "conduction_spin_splitting_coefficient_α_eV_Å": 0}, "structure": {"cell": {"a": 4.362, "b": 14.297, "c": 11.221}, "sites": [["Sr", "4c", 0, 0.2703, 0.25], ["La", "4a", 0, 0, 0], ["Cu", "4c", 0, 0.5283, 0.25], ["Te", "8f", 0, 0.3499, 0.5748], ["Se", "4c", 0, 0.9298, 0.25]], "relaxed_in": "r²SCAN+rVV10", "starting_structure": "a calculated one from the Open Quantum Materials Database"}, "ground_state": {"method": "r²SCAN+rVV10", "program": "dft", "energy_above_hull_meV_per_atom": 51, "magnetic_order": "none"}, "notes_on_the_results": {"notes": ["Without the coupling, the valence edge at Γ has three levels within 106 meV. With it, the second pair of levels there lies 60 meV lower than the first, and the third 296 meV lower. The closest fit to one threefold level has a split-off energy of 255 meV. That doesn't count as a value, since without the coupling another level lies only 148 meV beyond them, and may be among those pairs.", "Without the coupling, the conduction edge isn't a threefold level that lies clear of the other bands, so it gets no split-off energy."]}, "run_times": {"this_property": ["r²SCAN single point, 2 runs (12 atoms): 10 s (24 k-points) and 23 s (108 k-points) on 4 vCPUs (AMD EPYC).", "r²SCAN single point with band energies (12 atoms, 24 k-points, bands at 57 k-points): 12 s on 16 vCPUs (AMD EPYC).", "r²SCAN single point with band energies (12 atoms, 24 k-points, bands at 16 k-points): 17 s on 4 vCPUs (AMD EPYC).", "r²SCAN+SOC single point with band energies (12 atoms, 24 k-points, with a search for the band edges over many further k-points): 27 s on 16 vCPUs (AMD EPYC).", "Together these used 14 vCPU-minutes."]}}